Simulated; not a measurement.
{"material": "amorphous C₅₈Si₄₂ at 2.582 g/cm³", "nominal_atomic_percent": {"C": 58.0, "Si": 42.0}, "how_its_cells_were_made": "Learned potentials (NEPs) cooled 6 melts of about 100 atoms (starting temperature 3600 to 4100 K) at 7.9 to 9 K/ps, at the stated density. Of several coolings of each, the amorphous one of lowest energy was annealed by the learned potential PET-MAD. The amorphous ones were 6 from the NEP fitted to PBEsol. VASP, in r²SCAN+rVV10 without spin, then relaxed each glass's atoms at 0 K. Springs hindered gas molecules from forming while it was hot. The density is an input. So fast a quench leaves far more dangling bonds than a real film has, and the composition may really crystallise or unmix.", "cell": "Number 4 of 6. One cell's values scatter about the glass's.", "atoms_in_the_cell": {"C": 58, "Si": 42}, "structure": {"method": "A learned potential's quench, last relaxed in r²SCAN+rVV10 by our DFT code.", "cubic_cell_side_angstrom": 10.646, "positions_angstrom": {"C": [[3.62, 6.82, 4.5], [5.3, 0.66, 5.71], [3.38, 1.59, 9.0], [6.29, 3.31, 3.02], [5.69, 10.35, 2.57], [3.97, 5.1, 7.15], [4.86, 7.89, 7.19], [2.66, 4.48, 1.64], [8.97, 6.78, 3.6], [4.07, 0.59, 5.23], [9.57, 2.07, 8.61], [5.44, 9.06, 10.37], [0.8, 9.11, 0.34], [9.99, 5.39, 0.85], [2.12, 6.75, 10.64], [0.24, 1.34, 5.87], [4.56, 10.44, 10.55], [7.5, 9.55, 8.27], [6.69, 1.67, 9.46], [3.68, 6.71, 10.4], [10.01, 5.25, 6.12], [8.13, 2.89, 0.63], [0.99, 3.56, 9.96], [8.85, 9.94, 7.57], [6.49, 0.87, 6.3], [9.52, 3.55, 3.46], [1.23, 10.59, 0.05], [8.62, 4.78, 8.7], [4.99, 3.39, 0.38], [8.04, 7.29, 6.55], [0.4, 4.38, 6.89], [2.21, 3.19, 4.61], [2.05, 6.97, 4.53], [5.48, 6.07, 1.81], [1.57, 7.61, 5.88], [1.12, 5.93, 3.83], [3.4, 4.38, 7.96], [5.73, 9.27, 3.62], [0.33, 8.63, 5.6], [7.88, 1.12, 5.81], [0.27, 0.3, 3.13], [6.85, 5.5, 1.63], [6.96, 8.87, 4.07], [8.53, 7.71, 0.3], [10.52, 7.22, 8.44], [8.83, 10.54, 0.05], [3.48, 8.74, 2.08], [0.37, 2.51, 0.52], [9.83, 9.72, 2.85], [8.33, 1.02, 4.5], [6.86, 0.23, 2.09], [2.67, 8.95, 8.61], [3.11, 9.99, 5.2], [6.15, 5.8, 4.99], [4.87, 3.45, 3.35], [7.21, 4.76, 5.47], [1.23, 7.33, 3.22], [3.11, 1.36, 2.28]], "Si": [[10.03, 1.74, 4.17], [9.39, 1.01, 7.06], [1.27, 5.09, 0.44], [1.1, 10.43, 4.99], [4.67, 6.37, 6.06], [3.03, 8.74, 6.74], [0.68, 6.24, 7.01], [6.63, 3.7, 1.25], [3.59, 2.12, 4.1], [9.68, 3.56, 1.43], [4.74, 7.75, 1.05], [4.27, 8.01, 9.08], [6.66, 8.28, 7.21], [1.87, 7.97, 1.52], [7.48, 7.17, 4.73], [8.08, 10.23, 3.36], [2.14, 4.51, 3.42], [4.08, 10.5, 1.68], [9.61, 8.38, 7.02], [10.34, 3.77, 8.53], [7.68, 3.6, 4.17], [8.07, 3.01, 9.38], [3.95, 8.62, 3.89], [2.36, 2.96, 8.53], [1.25, 8.01, 9.5], [8.31, 5.39, 6.82], [8.56, 6.41, 1.74], [1.36, 2.9, 6.26], [6.62, 0.51, 8.1], [9.7, 9.19, 0.96], [3.8, 3.0, 1.75], [1.32, 1.09, 1.61], [9.35, 6.26, 9.79], [4.88, 1.75, 9.95], [10.29, 8.16, 3.82], [4.9, 5.5, 3.61], [2.87, 10.61, 9.61], [10.02, 5.29, 4.27], [7.47, 9.12, 10.13], [7.56, 1.1, 0.56], [10.28, 1.03, 10.08], [4.23, 5.15, 0.64]]}}, "density": {"method": "It's an input.", "g_per_cm3": 2.58}, "pressure": {"method": "The static pressure at that density, in r²SCAN+rVV10 by our DFT code.", "known_error": "It was within 1.5 GPa of VASP's in 19 films. It depends on the quench, and isn't a prediction of a deposited film's stress.", "gpa": -9.8}, "thermal_conductivity": {"method": "Calculated by the harmonic theory of Allen and Feldman, in r²SCAN+rVV10 without spin, by our plane-wave PAW DFT code. That relaxed the cell's atoms again at its volume, to 0.003 eV/Å, and found its force constants by perturbation theory, at 500 eV and the k-point (¼, ¼, ¼). They were interpolated to 4×4×4 wavevectors, with the long-ranged forces of the Born charges. A mode's diffusivity sums its couplings to the others by the heat flux, and we gave that sum's delta function a Gaussian's standard deviation of 1.8 meV, which is four spacings of the lower half of the modes. The modes have Bose–Einstein statistics, and the structure is frozen at every temperature. Anharmonicity, the long free paths of sound waves, any electrons' heat and a film's interfaces are left out.", "known_error": "It failed its check, and can read far too low. For 17 films of silicon nitride, silicon and carbon at room temperature, it gave a median 0.7 of the measured value, and 0.4 to 1.0 for eight in ten. It told them apart no better than one constant does. Hydrogenated silicon came out at a third of the measured value, and a bulk diamond-like carbon at under a tenth. Three carbon films read 0.8 to 1.5 at room temperature, and 0.4 to 0.9 at 100 K.", "cautions": ["Some of these results are doubtful; see the notes after them."], "at_300_k_w_per_m_k": 1.23, "along_x_y_and_z_at_300_k_w_per_m_k": [1.28, 1.27, 1.15], "by_temperature_w_per_m_k": {"100 K": 0.487, "150 K": 0.781, "200 K": 0.99, "250 K": 1.13, "300 K": 1.23, "400 K": 1.35, "500 K": 1.42, "600 K": 1.46}, "notes_on_the_results": {"cautions": ["In this cell, halving or doubling the Gaussian changes the value at 100 K by 22%."]}}, "dielectric_response": {"method": "Perturbation theory in r²SCAN+rVV10 by our DFT code, on a shifted 2×2×2 mesh, with the ions' part from the harmonic modes at Γ. One soft mode can dominate that part in a cell.", "known_error": "These weren't checked against measurements, and defect levels in a quenched cell's gap can inflate them. In 16 cells the electronic constant was a median 7% above that of a method in VASP, and the static one 11%.", "electronic_dielectric_constant": 8.7, "static_dielectric_constant": 13.1, "mean_born_charges_e": {"C": -1.91, "Si": 2.63}}, "run_times": ["r²SCAN+rVV10 relaxation, perturbation theory with a field and Allen–Feldman sums in our DFT code (100 atoms): 589 s on 16 vCPUs (AMD EPYC)."]}